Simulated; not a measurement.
{"material": "ZrO2 with Ti on 12.5% of the cation sites, stress-free", "wanted": "its permittivity, stiffness and piezoelectric constants", "series": ["Fluorite oxides with 4 Ti on cation sites, in a cell of 32 formula units, stress-free: the host changes", "ZrO2 with 4 X on cation sites, in a cell of 32 formula units, stress-free: the element X changes", "ZrO2 with n Ti on cation sites, in a cell of 32 formula units, stress-free: the number n changes"], "method": "Plane-wave PAW DFT in our DFT code, at 0 K, in a neutral periodic cell of 32 formula units, Zr28Ti4O64, with a smooth cutoff centred at 570 eV (510 in HSE06). Structures were searched with the learned potential PET-MAD, and relaxed on the forces of r²SCAN+rVV10. The cations are in one fixed quasi-random arrangement. The search for the tetragonal phase leans against forms in which Hf and Zr lose their eighth bond, so such a form can lie lower. The cell's edges are relaxed and its angles held, but for the monoclinic one. Values in r²SCAN, PBEsol, LDA and HSE06 are each relaxed again in that functional, on its own lattice. Gaps are between the last filled and the first empty level on four k-points that include Γ, after a search for lower electronic states. Optical permittivities and Born charges are by perturbation theory, on k-points that our DFT code refines. The ions' harmonic response, the stiffness and the Berry phases are by finite differences on the k-point (¼, ¼, ¼), and in HSE06 on those four points.", "definitions": "Permittivities are relative and at fixed strain, stiffnesses are at fixed field, and piezoelectric constants are the proper ones. All are those of one domain, with no part from moving walls, hopping defects or a change of phase. Axes 1, 2 and 3 are x, y and z, which lie along or near each cell's a, b and c. In the polar phase a is the long axis, and c points along the polarisation as counted from the fluorite structure. The tetragonal phase has a cell like the fluorite's, and its fourfold axis is that of its largest shift, which is usually a. d33f is along c, with the plane across it clamped. A mean is a third of the trace. The effective polar frequency is that at which one vibration with all the Born charges' strength would give the ions' part of the permittivity. The shifts are means along axis 3, for a field or a strain along it, and linearity is tested only there. Coordinations are Hoppe's effective ones.", "known_errors": ["Mean errors of r²SCAN+rVV10 against measurements at room temperature, with marks that were set beforehand: monoclinic and polar fluorites' static permittivity, 17% on 4 values (mark 25%); bulk yttria-stabilised zirconia's static permittivity, 21% on 4 values (mark 20%) and 44% on 1 change with doping, which misses; doped tetragonal and cubic films' static permittivity, 41% on 6 values (mark 25%), which misses; yttria-stabilised zirconia's optical permittivity, 9% on 1 value (mark 10%).", "For HfO2 and its alloys alone, the sizes were off by these amounts: static permittivity −31 to +145% (8 values).", "For ZrO2 and its alloys alone, the sizes were off by these amounts: static permittivity −11 to +27% (6 values); optical permittivity +9% (1 value).", "Laboratories differ by up to about half on these permittivities. Stiffnesses, piezoelectric constants, strained films and uncompensated vacancies weren't checked against measurements.", "Against denser k-meshes, in one or two doped cells, the semilocal permittivities, stiffnesses and e33 moved by 0.2% at most, and the shears' e by under 2%, but the one k-point splits tetragonal HfO2's two equal principal values by up to 6%.", "In 16 polar cells VASP, along our DFT code's patterns of shifts, differed on average by 2.9% in the ions' part of ε33, 3.7% in e33 and 0.6% in C33.", "In 3 doped hafnias, the standard deviation between two or three quasi-random arrangements was 0 to 2% in the monoclinic phase's mean static permittivity, 1 to 5% in the polar one's, 18 to 39% in the tetragonal one's and 7 to 43% in e33.", "In 5 doped zirconias, the standard deviation between two or three quasi-random arrangements was 0 to 1% in the monoclinic phase's mean static permittivity, 1 to 10% in the polar one's, 2 to 7% in the tetragonal one's and 3 to 32% in e33."], "doubts": ["Some of these results are doubtful; see the notes after them."], "phases": {"polar orthorhombic (Pca2₁)": {"mean_static_permittivity": {"r²SCAN+rVV10": 31.0, "r²SCAN": 33.4, "PBEsol": 32.0, "LDA": 28.4, "HSE06": 34.5}, "static_permittivity_11_22_33": {"r²SCAN+rVV10": [23.9, 33.2, 35.8], "r²SCAN": [24.5, 36.6, 39.3], "PBEsol": [25.6, 35.2, 35.3], "LDA": [24.2, 31.2, 29.9], "HSE06": [23.2, 36.5, 43.9]}, "mean_optical_permittivity": {"r²SCAN+rVV10": 5.27, "r²SCAN": 5.22, "PBEsol": 5.77, "LDA": 5.78, "HSE06": 4.79}, "e33_C_per_m2": {"r²SCAN+rVV10": -2.85, "r²SCAN": -2.67, "PBEsol": -2.51, "LDA": -2.15, "HSE06": -3.21}, "e31_C_per_m2": {"r²SCAN+rVV10": -4.27, "r²SCAN": -4.8, "PBEsol": -3.72, "LDA": -2.22, "HSE06": -5.42}, "e32_C_per_m2": {"r²SCAN+rVV10": -3.27, "r²SCAN": -3.28, "PBEsol": -2.91, "LDA": -2.21, "HSE06": -3.62}, "e15_C_per_m2": {"r²SCAN+rVV10": -0.55, "r²SCAN": -0.63, "PBEsol": -0.55, "LDA": -0.4, "HSE06": -0.66}, "e24_C_per_m2": {"r²SCAN+rVV10": 0.67, "r²SCAN": 0.72, "PBEsol": 0.75, "LDA": 0.88, "HSE06": 0.51}, "d33_pm_per_V": {"r²SCAN+rVV10": -5.5, "r²SCAN": -4.1, "PBEsol": -4.5, "LDA": -3.8, "HSE06": -6.2}, "d31_pm_per_V": {"r²SCAN+rVV10": -16.0, "r²SCAN": -22.1, "PBEsol": -12.9, "LDA": -4.0, "HSE06": -30.1}, "d32_pm_per_V": {"r²SCAN+rVV10": -4.6, "r²SCAN": -4.2, "PBEsol": -4.0, "LDA": -3.1, "HSE06": -3.6}, "d15_pm_per_V": {"r²SCAN+rVV10": -8.0, "r²SCAN": -11.4, "PBEsol": -8.6, "LDA": -4.9, "HSE06": -16.8}, "d24_pm_per_V": {"r²SCAN+rVV10": 7.4, "r²SCAN": 9.9, "PBEsol": 9.2, "LDA": 10.7, "HSE06": 6.3}, "d33f_pm_per_V": {"r²SCAN+rVV10": -8.62, "r²SCAN": -7.67, "PBEsol": -7.77, "LDA": -6.0, "HSE06": -9.13}, "C11_C22_C33_GPa": {"r²SCAN+rVV10": [249, 353, 346], "r²SCAN": [205, 352, 355], "PBEsol": [263, 348, 338], "LDA": [360, 384, 363], "HSE06": [175, 359, 359]}, "C23_C13_C12_GPa": {"r²SCAN+rVV10": [96, 44, 79], "r²SCAN": [102, 39, 66], "PBEsol": [100, 57, 91], "LDA": [123, 103, 143], "HSE06": [104, 25, 59]}, "C44_C55_C66_GPa": {"r²SCAN+rVV10": [79, 70, 114], "r²SCAN": [77, 56, 102], "PBEsol": [74, 68, 110], "LDA": [81, 84, 125], "HSE06": [80, 40, 95]}, "Hill_bulk_and_shear_moduli_GPa": {"r²SCAN+rVV10": [149, 97], "r²SCAN": [140, 89], "PBEsol": [157, 93], "LDA": [204, 105], "HSE06": [129, 82]}, "gap_eV": {"r²SCAN+rVV10": 3.34, "r²SCAN": 3.37, "PBEsol": 2.94, "LDA": 2.96, "HSE06": 4.84}, "lattice_constants_A": {"r²SCAN+rVV10": [5.26, 5.017, 5.055], "r²SCAN": [5.295, 5.03, 5.073], "PBEsol": [5.241, 5.007, 5.042], "LDA": [5.186, 4.971, 4.999], "HSE06": [5.304, 5.015, 5.063]}, "what_explains_them_in_r²SCAN+rVV10": {"volume_per_cation_site_A3": 33.35, "density_g_per_cm3": 5.865, "by_element": {"Ti": {"coordination": 5.8, "bond_A": 2.004, "bader_charge_e": 2.36, "mean_born_charge_e": 5.35, "shift_against_O_pm_per_MV_per_cm": 1.63, "shift_against_O_pm_per_percent_of_strain": -2.38}, "Zr": {"coordination": 6.7, "bond_A": 2.139, "bader_charge_e": 2.69, "mean_born_charge_e": 5.42, "shift_against_O_pm_per_MV_per_cm": 1.17, "shift_against_O_pm_per_percent_of_strain": -1.66}, "O": {"coordination": 3.3, "bond_A": 2.118, "bader_charge_e": -1.32, "mean_born_charge_e": -2.7}}, "largest_shear_stress_that_the_held_shape_leaves_GPa": 0.7, "anions'_mean_polar_shift_A": 0.268, "effective_polar_frequency_per_cm": 279, "ions'_part_of_the_permittivity_33": {"linear": 30.6, "between fields of ±1 MV/cm": 30.6}, "with_the_ions_clamped": {"e33_C_per_m2": 0.67, "C33_GPa": 429}, "ions'_part_of_e33_C_per_m2": {"linear": -3.51, "between strains of ±0.5%": -3.49}}}, "tetragonal (P4₂/nmc)": {"mean_static_permittivity": {"r²SCAN+rVV10": 49.7, "r²SCAN": 52.9, "PBEsol": 52.5, "LDA": 51.6, "HSE06": 52.4}, "static_permittivity's_principal_values": {"r²SCAN+rVV10": [19.2, 60.8, 69.2], "r²SCAN": [19.3, 68.7, 70.6], "PBEsol": [21.0, 63.1, 73.5], "LDA": [20.8, 60.4, 73.7], "HSE06": [19.6, 63.7, 74.0]}, "mean_optical_permittivity": {"r²SCAN+rVV10": 5.22, "r²SCAN": 5.18, "PBEsol": 5.71, "LDA": 5.74, "HSE06": 4.8}, "Hill_bulk_and_shear_moduli_GPa": {"r²SCAN+rVV10": [180, 36]}, "gap_eV": {"r²SCAN+rVV10": 3.55, "r²SCAN": 3.59, "PBEsol": 3.12, "LDA": 3.06, "HSE06": 4.98}, "lattice_constants_A": {"r²SCAN+rVV10": [5.235, 5.049, 5.067], "r²SCAN": [5.264, 5.06, 5.077], "PBEsol": [5.213, 5.039, 5.057], "LDA": [5.141, 5.002, 5.018], "HSE06": [5.248, 5.048, 5.06]}, "share_of_Hf_and_Zr_with_eight_bonds_of_those_that_vacancies_allow": {"r²SCAN+rVV10": 0.82, "r²SCAN": 0.68, "PBEsol": 0.79, "LDA": 0.82, "HSE06": 0.61}, "what_explains_them_in_r²SCAN+rVV10": {"volume_per_cation_site_A3": 33.48, "density_g_per_cm3": 5.843, "by_element": {"Ti": {"coordination": 4.8, "bond_A": 1.914, "bader_charge_e": 2.34, "mean_born_charge_e": 5.3, "shift_against_O_pm_per_MV_per_cm": 2.24}, "Zr": {"coordination": 6.4, "bond_A": 2.138, "bader_charge_e": 2.7, "mean_born_charge_e": 5.47, "shift_against_O_pm_per_MV_per_cm": 2.63}, "O": {"coordination": 3.0, "bond_A": 2.102, "bader_charge_e": -1.33, "mean_born_charge_e": -2.72}}, "largest_shear_stress_that_the_held_shape_leaves_GPa": 1.1, "anions'_mean_tetragonal_shift_along_a_b_c_A": [0.32, 0.01, 0.04], "effective_polar_frequency_per_cm": 213, "ions'_part_of_the_permittivity_33": {"linear": 60.8, "between fields of ±1 MV/cm": 61.8}}}, "monoclinic (P2₁/c)": {"mean_static_permittivity": {"r²SCAN+rVV10": 22.4, "r²SCAN": 22.6, "PBEsol": 22.9, "LDA": 21.7, "HSE06": 21.9}, "static_permittivity's_principal_values": {"r²SCAN+rVV10": [17.2, 24.0, 25.9], "r²SCAN": [17.5, 24.0, 26.3], "PBEsol": [17.8, 24.2, 26.6], "LDA": [16.9, 23.0, 25.1], "HSE06": [17.2, 23.0, 25.5]}, "mean_optical_permittivity": {"r²SCAN+rVV10": 5.12, "r²SCAN": 5.07, "PBEsol": 5.55, "LDA": 5.56, "HSE06": 4.67}, "Hill_bulk_and_shear_moduli_GPa": {"r²SCAN+rVV10": [164, 89]}, "gap_eV": {"r²SCAN+rVV10": 3.37, "r²SCAN": 3.35, "PBEsol": 2.97, "LDA": 2.99, "HSE06": 4.68}, "lattice_constants_A": {"r²SCAN+rVV10": [5.268, 5.087, 5.191], "r²SCAN": [5.309, 5.112, 5.184], "PBEsol": [5.27, 5.086, 5.174], "LDA": [5.21, 5.041, 5.144], "HSE06": [5.302, 5.107, 5.158]}, "what_explains_them_in_r²SCAN+rVV10": {"angles_deg": [90.0, 90.0, 99.2], "volume_per_cation_site_A3": 34.33, "density_g_per_cm3": 5.698, "by_element": {"Ti": {"coordination": 5.9, "bond_A": 2.016, "bader_charge_e": 2.35, "mean_born_charge_e": 5.2, "shift_against_O_pm_per_MV_per_cm": 0.99}, "Zr": {"coordination": 6.7, "bond_A": 2.137, "bader_charge_e": 2.68, "mean_born_charge_e": 5.35, "shift_against_O_pm_per_MV_per_cm": 0.59}, "O": {"coordination": 3.4, "bond_A": 2.121, "bader_charge_e": -1.32, "mean_born_charge_e": -2.66}}, "largest_shear_stress_that_the_held_shape_leaves_GPa": 0.2, "effective_polar_frequency_per_cm": 335, "ions'_part_of_the_permittivity_33": {"linear": 18.8, "between fields of ±1 MV/cm": 18.8}}}}, "changes": {"from": "ZrO2, stress-free", "the polar phase's mean static permittivity": {"r²SCAN+rVV10": 6.0, "r²SCAN": 7.6, "PBEsol": 5.6, "LDA": 3.9, "HSE06": 9.7, "methods_agree_on_the_sign": "yes"}, "the polar phase's e33, in C/m²": {"r²SCAN+rVV10": -1.19, "r²SCAN": -1.19, "PBEsol": -0.95, "LDA": -0.37, "HSE06": -1.8, "methods_agree_on_the_sign": "yes"}, "the polar phase's d33 with its plane clamped, in pm/V": {"r²SCAN+rVV10": -4.19, "r²SCAN": -3.77, "PBEsol": -3.48, "LDA": -1.24, "HSE06": -5.57, "methods_agree_on_the_sign": "yes"}, "the tetragonal phase's mean static permittivity": {"r²SCAN+rVV10": 1.0, "r²SCAN": -3.9, "PBEsol": 1.0, "LDA": 11.4, "HSE06": 0.1, "methods_agree_on_the_sign": "no"}, "the monoclinic phase's mean static permittivity": {"r²SCAN+rVV10": 2.6, "r²SCAN": 2.5, "PBEsol": 2.3, "LDA": 2.2, "HSE06": 2.7, "methods_agree_on_the_sign": "yes"}}, "r²SCAN+rVV10_structure_of_the_polar_phase": {"cell_A": [[10.52, 0.0, 0.0], [0.0, 10.034, 0.0], [0.0, 0.0, 10.111]], "fractional_positions": {"Ti": "0.9782 0.9968 0.9967; 0.7719 0.4935 0.7467; 0.4748 0.4985 0.4914; 0.5183 0.2579 0.2575", "Zr": "0.9838 0.9911 0.5012; 0.0148 0.7607 0.7542; 0.0154 0.7604 0.2478; 0.9824 0.4897 0.9968; 0.9874 0.4930 0.5016; 0.0138 0.2564 0.7490; 0.0135 0.2571 0.2507; 0.7633 0.9891 0.7510; 0.7644 0.9962 0.2466; 0.7372 0.7546 0.9982; 0.7364 0.7536 0.4979; 0.7639 0.4905 0.2534; 0.7309 0.2600 0.0040; 0.7346 0.2632 0.5054; 0.4894 0.9936 0.9973; 0.4873 0.9931 0.5009; 0.5132 0.7495 0.7467; 0.5162 0.7588 0.2490; 0.4844 0.4856 0.0075; 0.5183 0.2630 0.7515; 0.2658 0.9910 0.7528; 0.2657 0.9927 0.2464; 0.2350 0.7584 0.0018; 0.2345 0.7598 0.4991; 0.2671 0.4919 0.7490; 0.2642 0.4875 0.2508; 0.2350 0.2538 0.9985; 0.2390 0.2587 0.4988", "O": "0.8635 0.8547 0.8730; 0.8848 0.8543 0.6232; 0.8629 0.8568 0.3714; 0.8919 0.8630 0.1179; 0.9313 0.5885 0.8179; 0.8155 0.5877 0.5773; 0.9317 0.5930 0.3249; 0.8175 0.5897 0.0751; 0.8568 0.3602 0.8694; 0.8907 0.3587 0.6240; 0.8644 0.3566 0.3749; 0.8838 0.3527 0.1228; 0.9337 0.0878 0.8288; 0.8185 0.0935 0.5776; 0.9300 0.0921 0.3231; 0.8196 0.0881 0.0658; 0.6138 0.8817 0.8712; 0.6351 0.8857 0.6215; 0.6148 0.8973 0.3712; 0.6394 0.8903 0.1214; 0.6869 0.6425 0.8128; 0.5623 0.6444 0.5609; 0.6835 0.6603 0.3186; 0.5681 0.6562 0.0706; 0.6111 0.3879 0.8854; 0.6518 0.3910 0.6429; 0.6042 0.3942 0.3874; 0.6314 0.3914 0.1361; 0.6782 0.1500 0.8324; 0.5717 0.1574 0.5764; 0.6801 0.1676 0.3188; 0.5662 0.1575 0.0858; 0.3646 0.8537 0.8731; 0.3864 0.8539 0.6229; 0.3664 0.8624 0.3726; 0.3899 0.8570 0.1226; 0.4327 0.5880 0.8249; 0.3187 0.5897 0.5671; 0.4326 0.5909 0.3272; 0.3166 0.5873 0.0742; 0.3629 0.3542 0.8753; 0.3961 0.3652 0.6202; 0.3656 0.3595 0.3756; 0.3884 0.3465 0.1319; 0.4343 0.0905 0.8202; 0.3195 0.0909 0.5706; 0.4367 0.1067 0.3199; 0.3161 0.0852 0.0643; 0.1093 0.8986 0.8833; 0.1348 0.8945 0.6279; 0.1148 0.8948 0.3761; 0.1398 0.8884 0.1288; 0.1832 0.6607 0.8202; 0.0685 0.6604 0.5727; 0.1834 0.6588 0.3209; 0.0667 0.6552 0.0699; 0.1128 0.3919 0.8731; 0.1399 0.3920 0.6237; 0.1141 0.3928 0.3738; 0.1338 0.3855 0.1230; 0.1844 0.1607 0.8164; 0.0678 0.1590 0.5689; 0.1834 0.1601 0.3169; 0.0629 0.1428 0.0661"}}, "notes_on_the_results": {"doubts": ["The polar phase's softest strain has a modulus of 66 GPa in r²SCAN+rVV10, 55 GPa in r²SCAN, 62 GPa in PBEsol, 78 GPa in LDA and 40 GPa in HSE06, so the constants d that involve it are uncertain.", "In r²SCAN, PBEsol and HSE06 the tetragonal cell has distorted with the cell's own period, and only 61 to 79% of the Hf and Zr that could have eight bonds keep them. That can halve its permittivity."]}, "run_times": ["one phase's search with PET-MAD, and its r²SCAN+rVV10 relaxations in our DFT code, 3 runs (96 atoms): 205 to 530 s each on 4 vCPUs (AMD EPYC).", "one phase's search with PET-MAD, and its r²SCAN+rVV10 relaxations in our DFT code, 3 runs (96 atoms): 199 to 430 s each on 8 vCPUs (AMD EPYC, Intel Xeon).", "r²SCAN+rVV10 relaxations and responses to fields and strains, for 3 phases, in our DFT code (96 atoms): 3,577 s on 8 vCPUs (AMD EPYC).", "the phases relaxed again in r²SCAN, in our DFT code, with steps from PET-MAD (96 atoms): 215 s on 4 vCPUs (AMD EPYC).", "r²SCAN relaxations and responses to fields and strains, for 3 phases, in our DFT code (96 atoms): 2,492 s on 8 vCPUs (AMD EPYC).", "the phases relaxed again in PBEsol, in our DFT code, with steps from PET-MAD (96 atoms): 142 s on 4 vCPUs (AMD EPYC).", "PBEsol relaxations and responses to fields and strains, for 3 phases, in our DFT code (96 atoms): 1,402 s on 8 vCPUs (AMD EPYC).", "the phases relaxed again in LDA, in our DFT code, with steps from PET-MAD (96 atoms): 191 s on 4 vCPUs (AMD EPYC).", "LDA relaxations and responses to fields and strains, for 3 phases, in our DFT code (96 atoms): 1,601 s on 8 vCPUs (AMD EPYC).", "HSE06 relaxations and responses to fields and strains, for 3 phases, in our DFT code (96 atoms): 368 s on one H200."]}